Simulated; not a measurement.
{"material": "amorphous Nb₆₁Ti₃₉ oxide", "nominal_atomic_percent": {"Nb": 18.46, "O": 69.74, "Ti": 11.8}, "how_its_cells_were_made": "The learned potential PET-MAD-S 1.6 cooled 6 melts of about 98 atoms (starting temperature 2900 to 3900 K) at 65 to 85 K/ps, with its pressure corrected to DFT's, to 45% of their starting temperature, and then to 300 K in a few ps. VASP, in r²SCAN+rVV10 without spin, then relaxed each glass's atoms and volume at 0 K. Springs kept the hot anions from pairing. So fast a quench leaves more disorder than a real glass has, and the composition may really crystallise or unmix.", "cell": "Number 1 of 6. One cell's values scatter about the glass's.", "atoms_in_the_cell": {"Nb": 18, "O": 69, "Ti": 12}, "structure": {"method": "A learned potential's quench, last relaxed in r²SCAN+rVV10 by our DFT code.", "cubic_cell_side_angstrom": 10.835, "positions_angstrom": {"Nb": [[5.2, 0.01, 1.69], [5.08, 8.31, 7.86], [8.05, 7.13, 3.9], [7.27, 4.19, 1.13], [3.56, 7.2, 10.83], [7.06, 7.67, 1.05], [4.92, 2.41, 6.59], [7.66, 3.89, 5.61], [1.79, 1.9, 6.14], [8.75, 6.24, 8.9], [3.32, 4.72, 4.4], [0.72, 5.17, 1.96], [3.86, 1.08, 9.8], [6.92, 10.09, 5.83], [9.84, 9.11, 6.79], [10.23, 2.1, 4.23], [0.12, 5.2, 5.05], [10.68, 3.67, 10.18]], "O": [[1.56, 5.67, 3.72], [2.69, 8.42, 1.09], [1.86, 10.79, 6.38], [3.59, 0.3, 0.75], [8.29, 2.11, 4.85], [4.67, 1.15, 8.04], [6.38, 7.61, 3.22], [7.96, 7.47, 10.26], [5.37, 7.0, 0.78], [9.59, 0.71, 3.16], [7.48, 3.28, 2.68], [10.72, 1.88, 6.1], [7.25, 10.53, 3.9], [8.62, 10.54, 6.48], [7.14, 5.14, 9.8], [2.74, 5.84, 1.39], [9.94, 4.53, 0.88], [5.72, 0.79, 10.51], [5.5, 6.49, 7.8], [3.57, 3.81, 2.84], [3.38, 8.81, 7.31], [7.39, 5.52, 4.71], [2.22, 7.42, 9.53], [3.34, 2.78, 10.31], [10.8, 9.17, 5.17], [4.64, 9.38, 2.63], [2.7, 5.7, 7.56], [6.48, 9.52, 7.68], [8.45, 0.51, 9.19], [1.24, 4.59, 9.23], [0.71, 9.63, 2.63], [8.0, 2.78, 10.83], [9.6, 3.97, 5.49], [3.58, 1.78, 5.41], [7.12, 0.96, 1.84], [2.45, 10.8, 9.21], [9.47, 4.28, 8.98], [10.68, 10.35, 8.07], [5.44, 8.72, 5.55], [3.78, 5.3, 10.11], [4.8, 3.69, 8.29], [1.67, 3.83, 5.33], [4.24, 4.2, 5.93], [9.88, 6.25, 3.89], [6.06, 3.12, 4.76], [6.8, 3.2, 7.18], [1.16, 1.12, 4.15], [10.47, 6.55, 9.44], [8.92, 7.79, 7.74], [8.67, 8.46, 2.38], [10.77, 3.66, 3.26], [1.49, 3.8, 0.89], [7.84, 5.37, 7.3], [4.67, 8.45, 9.66], [6.04, 0.88, 5.8], [6.74, 9.55, 1.09], [0.3, 6.88, 1.38], [0.24, 9.49, 10.56], [0.03, 1.8, 10.03], [4.06, 6.42, 4.19], [2.82, 8.99, 4.42], [2.42, 2.65, 7.71], [9.08, 0.04, 0.64], [5.02, 1.24, 3.08], [0.79, 8.21, 7.51], [8.2, 8.32, 5.3], [0.15, 5.98, 6.68], [7.77, 5.95, 1.79], [5.45, 4.02, 0.97]], "Ti": [[4.48, 8.23, 4.07], [1.88, 9.71, 7.85], [0.87, 8.63, 1.15], [6.74, 1.69, 3.67], [6.28, 4.85, 8.26], [8.43, 10.34, 2.31], [1.34, 10.02, 4.29], [7.59, 1.04, 10.67], [10.16, 0.11, 9.8], [1.15, 6.52, 8.29], [3.51, 4.19, 0.89], [3.02, 4.31, 8.59]]}}, "density": {"method": "The volume that VASP's r²SCAN+rVV10 gave after the learned potential's quench.", "known_error": "It was 4% from the measured density (root mean square) in 45 oxide glasses and dense films.", "g_per_cm3": 4.37}, "thermal_conductivity": {"method": "Calculated by the harmonic theory of Allen and Feldman, in r²SCAN+rVV10 without spin, by our plane-wave PAW DFT code. That relaxed the cell's atoms again at its volume, to 0.003 eV/Å, and found its force constants by perturbation theory, at 500 eV and Γ. They were interpolated to 4×4×4 wavevectors, with the long-ranged forces of the Born charges. A mode's diffusivity sums its couplings to the others by the heat flux, and we gave that sum's delta function a Gaussian's standard deviation of 1.2 meV, which is four spacings of the lower half of the modes. The modes have Bose–Einstein statistics, and the structure is frozen at every temperature. Anharmonicity, the long free paths of sound waves, any electrons' heat and a film's interfaces are left out.", "known_error": "It usually reads low, and it failed its check on films. For about 55 bulk oxide glasses at room temperature, it gave a median 0.8 of the measured value, and 0.65 to 1.1 for eight in ten. About a quarter of those were measured as diffusivities, which we multiplied by our own heat capacities. For 19 oxide and nitride films the median was 0.8 too, but that range was 0.5 to 1.6, and it predicted the changes between one laboratory's films no better than assuming none. In–Zn and In–Ga–Zn oxides read 0.45 to 0.75, and no oxide of Hf or Zr could be checked. Other temperatures are nearly unchecked, and the cold values can be much lower still, as Si₃N₄'s was at 100 K.", "at_300_k_w_per_m_k": 0.939, "along_x_y_and_z_at_300_k_w_per_m_k": [0.973, 0.955, 0.889], "by_temperature_w_per_m_k": {"100 K": 0.463, "150 K": 0.646, "200 K": 0.776, "250 K": 0.87, "300 K": 0.939, "400 K": 1.03, "500 K": 1.08, "600 K": 1.11}}, "dielectric_response": {"method": "Perturbation theory in r²SCAN+rVV10 by our DFT code, on a shifted 2×2×2 mesh, with the ions' part from the harmonic modes at Γ. One soft mode can dominate that part in a cell.", "known_error": "These weren't themselves checked against measurements. In 356 oxide cells both constants were a median 2% above those of a method in VASP, whose static constant erred by about 25% against measured oxides. That one was 1.6 to 1.8 times too high for five of nine films with much La or Zr, and only 0.4 to 0.6 of the four highest measured constants, those of Nb₂O₅, SrTa₂O₆, LaLuO₃ and a bismuth borate.", "electronic_dielectric_constant": 5.16, "static_dielectric_constant": 29.2, "mean_born_charges_e": {"Nb": 6.45, "O": -2.64, "Ti": 5.49}}, "run_times": ["r²SCAN+rVV10 relaxation, perturbation theory with a field and Allen–Feldman sums in our DFT code (99 atoms): 540 s on 16 vCPUs (AMD EPYC)."]}